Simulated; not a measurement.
{"formula": "Ti2Pt9Sn", "space_group": "P4/mmm", "property": "optical response and colour of a metal", "method": {"name": "r²SCAN", "program": "dft", "known_error": "In our tests on 21 metals, its reflectance near 633 nm missed the measured one by 4 percentage points in the median, but by 19 to 28 in copper, TiN and AuAl₂, and in an earlier test by 38 in VN."}, "notes": ["The spectrum is that of independent particles, without local fields or spin–orbit coupling. The free electrons' damping isn't calculated, but taken as 0.1 eV. The transitions between bands are smeared by 0.1 eV, and their lifetimes, which would smooth peaks and dips, are left out.", "A reflectance is a flat surface's at normal incidence, and the colour is that of its mirror reflection in daylight. They and ε are means over polarisations. The film is free-standing and has that mean ε, and the sunlight is AM1.5G. The sphere is far smaller than the wavelength, and a value for a range is a mean over photon energy.", "The lowest plasmon is taken as the first energy at which ε₁ rises through zero with an ε₂ under 2, or under 5 if that zero is sharp."], "values": {"unscreened_plasma_energy_of_free_electrons_eV": 1.93, "least_unscreened_plasma_energy_over_polarisations_eV": 1.79, "polarisation_of_plasmon_and_onset": "across c", "lowest_plasmon_eV": null, "interband_onset_eV": null, "reflectance_percent": {"450 nm": 64, "550 nm": 63, "633 nm": 59, "650 nm": 58}, "permittivity_at_633_nm": {"ε1": 23, "ε2": 38}, "interband_ε2": {"0.5 eV": 33, "0.75 eV": 37, "1 eV": 51, "1.25 eV": 38, "1.5 eV": 29, "2 eV": 40, "3 eV": 26, "5 eV": 7.4}, "colour_CIELAB": {"L*": 83, "a*": -2, "b*": -2, "C*": 2}, "sunlight_absorbed_by_an_opaque_piece_percent": 40, "daylight_through_a_10_nm_film_percent": 9, "width_of_hyperbolic_range_eV": 0.0, "absorption_of_a_small_sphere_in_water_um2_per_um3": {"400 to 700 nm": 7.0, "700 to 1350 nm": 2.8}, "mean_interband_ε2_from_800_to_2500_nm": 39}, "structure": {"cell": {"a": 3.953, "c": 11.898}, "sites": [["Ti", "2g", 0, 0, 0.3355], ["Pt", "1c", 0.5, 0.5, 0], ["Pt", "2e", 0, 0.5, 0.5], ["Pt", "2h", 0.5, 0.5, 0.3373], ["Pt", "4i", 0, 0.5, 0.177], ["Sn", "1a", 0, 0, 0]], "relaxed_in": "r²SCAN", "starting_structure": "a calculated one from the Alexandria database"}, "ground_state": {"method": "r²SCAN", "program": "dft", "energy_above_hull_meV_per_atom": 0, "magnetic_order": "none"}, "notes_on_the_results": {"notes": ["The free electrons' plasma energy is 1.93 eV (2.0 across c and 1.8 along c). The plasmon is given for light polarised across c, where the crystal conducts best. That polarisation's ε₁ first rises through zero at 0.22 eV, but with an ε₂ of 51 that is too damped to count as a plasmon. That polarisation has no plasmon up to 24 eV.", "Up to 8 eV, the mean ε₂ of the transitions between bands has local peaks of 55 at 1.1 eV and 43 at 2.2 eV. For light polarised across c, the ε₂ of the transitions between bands is already over 1 at 0.3 eV, the lowest energy that is looked at, so no onset is given.", "The absorption of a small sphere of it in water has no strong, clear peak between 0.5 and 5 eV, but rises to 72 μm² per μm³ by 5 eV. The sphere's plasmon needs ε₁ near −3.5 and a small ε₂."]}, "run_times": {"this_property": ["r²SCAN single point with independent-particle optics (12 atoms, 324 k-points, 162-point k-mesh for the optics, 214 bands, k·p interpolation between the k-points): 2.8 min on 4 vCPUs (AMD EPYC)."]}}